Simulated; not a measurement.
{"formula": "CaAl2O4", "space_group": "P2_1/m", "property": "quasiparticle band gap", "method": {"name": "G₀W₀ from r²SCAN, without phonons or spin–orbit coupling", "program": "dft", "known_error": "In our tests on 11 crystals to which it gave over 7 eV, G₀W₀ from r²SCAN missed the measured band gap by 0.45 eV on average and by up to 0.9, and was too wide in all five oxides and too narrow in three of four fluorides."}, "notes": ["Excitons absorb light below this gap: by some tens of meV in a covalent semiconductor, by up to several tenths of an eV in an oxide, and by 1 to 4 eV where molecular ions or separate groups, such as NO₂⁻ or VO₄³⁻, hold them.", "The DFT code gives the quasiparticle levels, and our own scripts extrapolate them in plane waves and k-points and interpolate them onto a denser mesh of k-points.", "Coordinates of k are in the reciprocal axes of the conventional cell."], "caution": "Some of these results are doubtful; see the notes after them.", "values": {"band_gap_eV": 8.22, "gap_type": "direct, or nearly so", "valence_top_at": "Γ", "conduction_bottom_at": "Γ", "least_direct_gap_eV": 8.22, "numerical_error_eV": 0.1, "quasiparticle_weight_at_valence_top": 0.82, "quasiparticle_weight_at_conduction_bottom": 0.86, "gap_between_the_same_states_in_r²SCAN_eV": 5.88, "gap_between_the_same_states_with_bare_exchange_eV": 15.4}, "structure": {"cell": {"a": 5.559, "b": 3.761, "c": 7.052, "beta": 101.4}, "sites": [["Ca", "2e", 0.2313, 0.25, 0.4282], ["Al", "2e", 0.3464, 0.25, 0.8712], ["Al", "2e", 0.8442, 0.25, 0.8877], ["O", "2e", 0.0424, 0.25, 0.6969], ["O", "2e", 0.1433, 0.25, 0.0746], ["O", "2e", 0.5568, 0.25, 0.6934], ["O", "2e", 0.6421, 0.25, 0.0715]], "relaxed_in": "r²SCAN", "starting_structure": "a calculated one from the Materials Project"}, "ground_state": {"method": "r²SCAN", "program": "dft", "energy_above_hull_meV_per_atom": 0, "band_gap_eV": 5.7, "magnetic_order": "none"}, "notes_on_the_results": {"notes": ["Other k-points, in another valley or along a flat band, lie so near an edge in energy that whether the gap is direct is too close to tell.", "In r²SCAN the valence-band top is at the zone-boundary point k = (0, 0, 0.5), where G₀W₀'s band is too near its own top to tell which is higher.", "In r²SCAN the conduction-band bottom lies elsewhere, at a point near k = (0, 0.26, 0). G₀W₀ puts the band there 0.44 eV above its own bottom.", "On 64 k-points, with the screening and the empty bands cut off at 100 eV, G₀W₀'s gap is an unconverged 7.56 eV. Extrapolating the mesh, from 32 and 64 points, changes that by 0.00 eV. Extrapolating the basis, by runs with harder PAW files and cutoffs of up to 260 eV on a coarser mesh, and by a remainder that is fitted to higher cutoffs in small cells, changes it by +0.66 eV. The numerical error is about ±0.10 eV, mostly from the basis."]}, "run_times": {"this_property": ["G₀W₀@r²SCAN quasiparticle energies with their ground state, 5 runs (14 atoms): from 15 s (4 k-points, 368 bands, 100 eV screening cutoff) to 3.5 min (4 k-points, 1,432 bands, 260 eV screening cutoff) on 4 vCPUs (AMD EPYC), summing to 8.7 min.", "G₀W₀@r²SCAN quasiparticle energies with their ground state (14 atoms, 64 k-points, 368 bands, 100 eV screening cutoff): 6.2 min on 16 vCPUs (AMD EPYC).", "r²SCAN single point with band energies (14 atoms, 60 k-points, bands at 22 k-points): 4 s on 4 vCPUs (AMD EPYC).", "Together these used 2.3 vCPU-hours."]}}